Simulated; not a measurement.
{"material": "amorphous Ti₃₀Cu₂₀Ni₂₀Nb₁₅Zr₁₅", "nominal_atomic_percent": {"Cu": 20.0, "Nb": 15.0, "Ni": 20.0, "Ti": 30.0, "Zr": 15.0}, "how_its_cells_were_made": "The learned potential PET-MAD-S 1.6 cooled 6 melts of about 100 atoms (starting temperature 1800 to 2300 K) at 14 to 18 K/ps, with its pressure corrected to DFT's, to 45% of their starting temperature, and then to 300 K in a few ps. VASP, in r²SCAN at one k-point, without spin, then relaxed each glass's atoms and volume at 0 K. So fast a quench leaves more disorder than a real glass has, and the composition may really crystallise or unmix.", "cell": "Number 1 of 6. One cell's values scatter about the glass's.", "atoms_in_the_cell": {"Cu": 19, "Nb": 15, "Ni": 20, "Ti": 30, "Zr": 15}, "structure": {"method": "A learned potential's quench, relaxed in r²SCAN by VASP.", "cubic_cell_side_angstrom": 11.592, "positions_angstrom": {"Cu": [[7.35, 1.33, 1.7], [9.54, 2.09, 0.94], [2.66, 1.61, 5.85], [11.35, 0.01, 4.66], [11.47, 9.2, 5.52], [7.73, 2.59, 10.01], [0.84, 9.39, 3.26], [9.53, 7.86, 5.41], [6.65, 4.3, 4.95], [2.21, 11.07, 4.09], [6.29, 4.55, 9.93], [9.1, 11.09, 1.3], [9.3, 0.74, 3.37], [0.49, 1.82, 6.91], [10.84, 2.57, 3.1], [7.09, 6.42, 6.14], [0.71, 0.21, 8.89], [4.39, 11.03, 10.41], [8.46, 3.26, 3.13]], "Nb": [[7.75, 8.95, 6.91], [4.06, 11.08, 5.99], [0.99, 2.83, 9.42], [10.32, 4.82, 1.97], [0.55, 2.85, 0.77], [3.4, 6.46, 7.49], [0.36, 4.15, 5.02], [2.59, 7.56, 2.98], [1.44, 4.85, 2.56], [5.46, 10.97, 1.13], [5.19, 2.05, 0.07], [5.05, 7.83, 1.58], [7.03, 1.69, 4.84], [5.91, 3.22, 2.58], [10.71, 4.24, 7.73]], "Ni": [[8.41, 5.64, 9.7], [7.62, 0.99, 7.41], [2.16, 10.14, 9.93], [1.33, 7.98, 10.85], [8.79, 10.74, 8.63], [4.2, 5.98, 10.22], [2.61, 4.08, 11.35], [5.18, 4.77, 6.92], [6.46, 10.83, 5.57], [5.26, 8.72, 6.21], [0.36, 5.41, 11.47], [2.28, 5.94, 5.0], [9.37, 7.19, 2.77], [6.66, 6.71, 11.32], [9.85, 8.85, 0.69], [2.71, 0.58, 1.85], [5.71, 1.41, 9.31], [6.16, 9.22, 10.9], [11.1, 1.11, 10.95], [4.06, 5.37, 2.65]], "Ti": [[5.1, 4.89, 0.61], [0.11, 7.52, 1.33], [4.59, 0.96, 3.54], [1.32, 10.94, 6.66], [8.99, 6.51, 0.31], [1.52, 1.94, 3.69], [7.77, 4.01, 0.51], [9.14, 6.66, 7.76], [3.6, 9.35, 7.86], [10.92, 7.07, 9.75], [3.26, 2.9, 1.74], [4.44, 9.71, 3.55], [2.26, 0.93, 11.09], [7.21, 10.98, 3.29], [9.9, 9.51, 3.32], [3.92, 8.29, 10.29], [2.38, 8.53, 5.53], [10.09, 4.05, 10.53], [1.31, 8.46, 8.32], [2.69, 6.45, 0.54], [0.4, 6.49, 6.72], [7.58, 8.8, 1.25], [8.98, 11.08, 5.84], [1.68, 5.62, 9.33], [3.22, 0.76, 8.41], [8.39, 8.59, 9.87], [7.15, 5.86, 2.53], [2.09, 3.96, 7.11], [10.39, 9.26, 7.79], [11.54, 6.86, 3.98]], "Zr": [[6.08, 10.57, 8.43], [9.22, 5.22, 4.96], [7.2, 8.33, 4.07], [7.75, 0.05, 10.8], [7.72, 3.87, 7.63], [11.1, 10.15, 10.57], [9.77, 2.24, 5.62], [3.94, 3.63, 9.21], [3.78, 3.75, 4.63], [5.25, 2.1, 6.86], [9.9, 1.44, 8.66], [0.06, 0.05, 1.85], [4.85, 6.7, 4.75], [6.13, 7.07, 8.59], [2.68, 9.7, 0.92]]}}, "density": {"method": "The volume that VASP's r²SCAN gave after the learned potential's quench.", "known_error": "Against 31 measured amorphous metals it was 3% high on average, and its root-mean-square error in a change was 9%.", "g_per_cm3": 7.01}, "resistivity": {"method": "Calculated by the Kubo–Greenwood formula, in r²SCAN without spin, by our plane-wave PAW DFT code, at 500 eV on a shifted 3×3×3 mesh. The formula's delta function is broadened to a half-width of 0.1 eV at 1/e of its height. The conductivity is averaged over the axes. The structure is VASP's relaxed one, with no thermal motion, so the temperature enters only by the Fermi function. Spin–orbit coupling, localisation beyond the cell, and a real sample's impurities, voids and surfaces are left out.", "known_error": "It narrowly missed our bar on 93 measured amorphous metals with under 40% of Mn, Fe and Co. It was about 10% low on average, and the root-mean-square error of the logarithm was 26% (32% among films), against 53% for one constant. By a split made afterwards, the 71 that are based on transition metals give 21% against 28%, with 83% of clearly different pairs in the right order, where our bar is 85%. All ten that measure over 300 µΩ cm came out at 0.4 to 0.7 of that. Only one of the 93 held nitrogen, and none was a boride or phosphide of an early transition metal.", "at_300_k_microohm_cm": 172.0, "at_other_broadenings_microohm_cm": {"0.05 eV": 175.0, "0.2 eV": 163.0, "0.4 eV": 153.0}, "notes_on_the_results": {"cautions": ["Among the checked alloys that were calculated at 100 to 200 µΩ cm, one constant did as well as this method (22%), so a small difference from another such alloy may not be real."]}}, "density_of_states": {"method": "Our sums over the same levels, in r²SCAN without spin, by our plane-wave PAW DFT code, each broadened by exp(−x²/s²) with s = 0.15 eV, and counting both spins.", "known_error": "It wasn't checked against measurements. A measured Sommerfeld coefficient is larger than the bare one, by the electrons' coupling to vibrations and spins.", "at_the_fermi_level_per_ev_and_atom": 0.96}, "run_times": ["r²SCAN ground state and Kubo–Greenwood sums in our DFT code (99 atoms): 362 s on 16 vCPUs (AMD EPYC)."]}